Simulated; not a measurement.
{"formula": "Gd3Ga5O12", "space_group": "Ia-3d", "property": "sound speeds, the Debye temperature, and rough estimates of the thermal conductivity", "method": {"name": "Christoffel's equation for sound, starting from the crystal as relaxed in vdW-DF-cx", "program": "VASP 6.6.1", "run_in": "vdW-DF-cx", "by_quantity": ["Debye temperature, longitudinal speed of sound, transverse speed of sound: vdW-DF-cx, from the elastic constants"], "in_general": "The elastic constants, from strained cells in the ground state's own method, give the speeds and the Debye temperature. Cahill's model gives the conductivity of a glass, and Slack's formula a rough one for the crystal, with no scattering calculated and the anharmonicity guessed from Poisson's ratio. In our test on 51 measured crystals, with r²SCAN's elastic constants, Slack's was typically off by a factor of 2.6, either way. The ground state's own program gives the stresses. Our own scripts fit the elastic constants to them, and apply the published formulas."}, "structure": {"cell": {"a": 12.384}, "sites": [["Gd", "24c", 0.125, 0, 0.25], ["Ga", "16a", 0, 0, 0], ["Ga", "24d", 0.375, 0, 0.25], ["O", "96h", 0.0281, 0.0554, 0.6495]], "relaxed_in": "vdW-DF-cx", "starting_structure": "a measured one from the Crystallography Open Database"}, "values": {"longitudinal_sound_speed_of_a_polycrystal_in_km/s": 6.2, "shear_sound_speed_of_a_polycrystal_in_km/s": 3.36, "Debye_mean_of_the_sound_speeds_in_km/s": 3.75, "highest_sound_speed_in_any_direction_in_km/s": 6.24, "lowest_sound_speed_in_any_direction_in_km/s": 3.28, "acoustic_impedance_of_a_polycrystal_in_MRayl": 43.9, "Debye_temperature_from_the_elastic_constants_in_K": 489, "least_lattice_thermal_conductivity_at_300_K_by_Cahill's_model_in_W/(m_K)": 1.16, "lattice_thermal_conductivity_at_300_K_by_Slack's_formula_in_W/(m_K)": 2.6}, "notes_on_the_results": {"notes": ["Sound, from the elastic constants by VASP's vdW-DF-cx: in a polycrystal 6.20 km/s lengthwise and 3.36 in shear, from a bulk modulus of 165 GPa, a shear modulus of 80.0 GPa and a density of 7.08 g/cm³. Its acoustic impedance is 43.9 MRayl.", "The three waves' speeds in km/s are 6.14, 3.41 and 3.41 along a. Over all directions they range from 3.28 to 6.24.", "Debye temperature: 489 K, from a mean speed of 3.75 km/s, which is over the single crystal's directions and weights the slowest waves most.", "Cahill's model gives 1.16 W/(m K) at 300 K for the conductivity that its lattice would have as a glass, which is roughly the least that it could have.", "Slack's formula gives 2.6 W/(m K) at 300 K, for 80 atoms in the primitive cell and a Grüneisen parameter of 1.72, which is only guessed from Poisson's ratio, 0.29. No scattering of phonons was calculated."]}, "run_times": {"this_calculation": ["The learned potential PET-OMat, finite-difference Hessian to precondition DFT's relaxation, 5 runs (80 atoms): 20 to 33 s each on 4 vCPUs (Intel Xeon), summing to 2.5 min.", "VASP, vdW-DF-cx relaxation in a fixed cell for the elastic constants, 5 runs (80 atoms, 3×3×3 k-mesh, spin-polarised): from 53 min (2 steps) to 2.1 h (3 steps) on 32 vCPUs, summing to 8.3 h.", "Together these used 266 vCPU-hours."]}}